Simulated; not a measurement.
{"formula": "LiBa2OsO6", "space_group": "Fm-3m", "property": "surface energy and work function", "of": {"face": "(1 0 0)", "terminations": ["O, with 2 Ba at 0.14 Å beneath it as cut", "LiOsO4, with O at 1.89 Å beneath it as cut"]}, "method": {"name": "r²SCAN on a slab", "program": "dft", "known_error": "In our r²SCAN tests on four faces of Fe and Ni, work functions were 0.25 to 1.0 eV too low, and Fe's mean surface energy matched measurement; other magnets' are untested."}, "notes": ["The slab was started in the crystal's magnetic order, and no other was tried at the face.", "The surface stress is rough: in our test on one face of a metal, it went from 0.8 to 1.9 N/m with the mesh and the thickness.", "The moments are sizes, for each element's outermost atoms, however deep those lie. Each is within a sphere whose radius is about 0.4 of its atom's shortest bond, so a change in that bond at the face changes the value by that alone.", "The cut breaks 24.4 Ba–O (2.87 Å), 3.0 Li–O (2.16 Å) and 3.0 Os–O (1.89 Å) bonds per nm², for the two new faces together.", "The slab's two sides differ, so its energy and stress are their means, and any pair of numbers is in the order of the terminations.", "The slab is bare and stoichiometric. A learned potential (PET-OMat) chose its cut and starting positions, from which r²SCAN relaxed it, with its middle held. A reconstruction may have been missed, and no other thickness was tried.", "The values leave out spin–orbit coupling.", "The remaining notes are on the crystal's structure and ground state.", "Without a U, r²SCAN can turn an insulating oxide or halide with moments into a metal.", "The magnetic orders were compared without spin–orbit coupling, which is strong on Os, and can change which is lowest.", "r²SCAN can give a metal moments that are too large, or that the real one lacks, and can choose the wrong order."], "caution": "Some of these results are doubtful; see the notes after them.", "values": {"mean_surface_energy_J_per_m2": 1.06, "work_function_eV": [3.13, 5.84], "mean_tensile_surface_stress_averaged_over_directions_N_per_m": 0.6, "outer_atoms_move_out_from_slab_middle_A": [{"O": 0.09}, {"Li": -0.03, "Os": 0.07, "O": {"least": -0.14, "greatest": 1.44}}], "moment_within_spheres_of_topmost_atoms_μB": [{"Os": 0.46}, {"Os": 0.25}], "their_moment_within_spheres_in_the_crystal_μB": [{"Os": 0.44}, {"Os": 0.44}]}, "structure": {"cell": {"a": 8.099}, "sites": [["Li", "4a", 0, 0, 0], ["Ba", "8c", 0.25, 0.25, 0.25], ["Os", "4b", 0.5, 0.5, 0.5], ["O", "24e", 0.2669, 0, 0]], "relaxed_in": "r²SCAN", "starting_structure": "a measured one from the Crystallography Open Database", "slab": {"atoms": 60, "thickness_A": 12.1, "surface_cell": {"a": 5.73, "b": 11.45, "gamma": 90.0}}}, "ground_state": {"method": "r²SCAN", "program": "dft", "energy_above_hull_meV_per_atom": 0, "magnetic_order": "ferromagnetic"}, "notes_on_the_results": {"notes": ["Relaxing doubles the face's cell.", "It moves O atoms by up to 1.8 Å, so the values are of a face that has rearranged, and may no longer end as it was cut.", "Another cut of this face gives 1.03 J/m²."]}, "run_times": {"this_property": ["The learned potential PET-OMat, first guess at the structure, which DFT may not use (10 atoms): 10 s on 4 vCPUs (AMD EPYC).", "The learned potential PET-OMat, screening and relaxations of candidate slabs, 3 runs (at most 96 atoms): from 69 s (1 face) to 2.4 min (7 faces) on 16 vCPUs (Intel Xeon), summing to 5.2 min.", "r²SCAN relaxation in a fixed cell, 5 runs (spin-polarised, cell with vacuum): from 41 s (30 atoms, 49 k-points, 4 steps) to 6.9 min (60 atoms, 28 k-points, 8 steps) on 16 vCPUs (AMD EPYC), summing to 12 min.", "r²SCAN single point, 10 runs (spin-polarised): from 32 s (10 atoms, 1,400 k-points) to 6.2 min (60 atoms, 50 k-points, cell with vacuum) on 16 vCPUs (AMD EPYC), summing to 19 min.", "Together these used 9.7 vCPU-hours.", "These runs were for 5 cuts of its faces together."]}}